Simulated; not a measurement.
{"formula": "Cs3CuCl4", "space_group": "Pmn2_1", "property": "relaxed structure and formation energy", "method": {"name": "r²SCAN+rVV10", "program": "dft"}, "notes": ["The hull is built from a list of measured and predicted phases of these elements, in the same method. Most of those were relaxed by a learned potential and then loosely by DFT, which in a few left the potential's cell as it was.", "In our tests the cohesive energies of 22 transition metals missed by 0.4 eV per atom on average, and a compound carries its elements' errors in proportion.", "A label such as Cs1 counts that element's sites, in the structure's order.", "The formation energy is relative to bcc Cs, fcc Cu and Cl₂ molecules.", "Our list of phases has no other structure of this formula, so none was compared.", "r²SCAN binds monovalent Cu in halides too weakly against divalent Cu and the metal, by 0.3 to 0.5 eV for each Cu atom in our tests against measurement. So it makes the real CuCl, CuBr and CuI unstable, and halides with less Cu too stable.", "r²SCAN+rVV10 puts Cu's and Ag's filled d levels too high, so such a compound's gap is typically 1 to 2 eV too narrow, and can close."], "values": {"formation_energy_eV_per_atom": -1.824, "energy_above_hull_meV_per_atom": 104, "cohesive_energy_eV_per_atom": 3.29, "band_gap_eV": 2.87, "gap_is_direct": true, "least_direct_gap_eV": 2.87, "density_g_per_cm3": 3.1, "volume_Å3_per_atom": 40.41, "magnetic_order": "none", "dimensions_of_bonding": 3, "is_polar": true, "nearest_neighbours_Å": {"Cu–Cl": 2.23, "Cs–Cl": 3.3}, "neighbours": {"Cs1": "6 Cl at 3.31 to 3.81 Å and 1 Cu at 3.35 Å [1 more Cl at 4.22 Å]", "Cs2": "6 Cl at 3.30 to 3.64 Å and 1 Cu at 3.63 Å", "Cu": "3 Cl (2 at 2.23 and 1 at 2.24 Å) [CuCl₃ trigonal plane]", "Cl1": "1 Cu at 2.24 Å and 4 Cs (2 at 3.48 and 2 at 3.55 Å)", "Cl2": "4 Cs (2 at 3.30, 1 at 3.31 and 1 at 3.34 Å)", "Cl3": "1 Cu at 2.23 Å and 5 Cs at 3.38 to 3.81 Å"}, "lowest_mixture_of_other_formulas": [{"formula": "CsCl", "space_group": "Pm-3m", "share_of_atoms": 0.6, "formation_energy_eV_per_atom": -2.341, "structure_is_from": "the Materials Project"}, {"formula": "Cs3Cu3Cl8", "space_group": "C2/c", "share_of_atoms": 0.35, "formation_energy_eV_per_atom": -1.496, "structure_is_by_analogy": true}, {"formula": "Cu", "share_of_atoms": 0.05}], "energy_above_that_mixture_meV_per_atom": 104}, "structure": {"cell": {"a": 12.936, "b": 10.218, "c": 4.892}, "sites": [["Cs", "2a", 0, 0.1191, 0], ["Cs", "4b", 0.168, 0.6572, 0.4394], ["Cu", "2a", 0, 0.3826, 0.5931], ["Cl", "2a", 0, 0.5309, 0.929], ["Cl", "2a", 0, 0.8985, 0.4967], ["Cl", "4b", 0.1505, 0.3016, 0.4493]], "relaxed_in": "r²SCAN+rVV10", "before_relaxation": {"source": "a calculated one from the Alexandria database", "space_group": "Pmn2_1", "cell": {"a": 13.24, "b": 10.57, "c": 4.992}, "sites": [["Cs", "2a", 0, 0.1172, 0], ["Cs", "4b", 0.1664, 0.6647, 0.4211], ["Cu", "2a", 0, 0.3848, 0.5773], ["Cl", "2a", 0, 0.5394, 0.8909], ["Cl", "2a", 0, 0.9026, 0.4908], ["Cl", "4b", 0.1496, 0.3072, 0.4394]]}}, "notes_on_the_results": {"notes": ["DFT reaches this structure both by itself and after a learned potential has taken the relaxation's first steps. No distortion of lower symmetry was looked for, except any that an order of spins or orbitals brings, so the crystal may be unstable against one.", "No moments survive from a start with parallel spins.", "The band gap is direct, at Γ. The valence bands are as high at the zone-boundary point k = (0, 0.5, 0), to within 0.01 eV. Here k is in the reciprocal axes of the conventional cell."], "on_the_method": {"known_error": "On compounds with a large volume per atom in our tests, it missed measured formation enthalpies by 0.06 eV per atom and volumes by 1.7% on average. Its competing phases and elements may have used any of our builds. Put on one zero, their energies agreed within 0.13 meV per atom in nine of ten, but about one magnetic run in fifty ended in another state."}}, "run_times": {"relaxation_and_ground_state": ["The learned potential PET-MAD, first guess at the structure, which DFT may not use (16 atoms): 15 s on 4 vCPUs (AMD EPYC).", "r²SCAN+rVV10 single point, 2 runs (16 atoms, 16 k-points, spin-polarised): 42 to 43 s each on 4 vCPUs (Intel Xeon).", "r²SCAN+rVV10 relaxation, 2 runs (16 atoms): 18 s (16 k-points, 10 steps) and 20 s (72 k-points, 2 steps) on 16 vCPUs (Intel Xeon).", "r²SCAN+rVV10 relaxation (16 atoms, 8 k-points, 4 steps): 33 s on 4 vCPUs (Intel Xeon).", "r²SCAN+rVV10 single point with band energies, 2 runs (16 atoms, 16 k-points): 11 s (bands at 15 k-points) and 40 s (bands at 46 k-points) on 16 vCPUs (Intel Xeon).", "Together these used 33 vCPU-minutes."]}}